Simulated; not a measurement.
{"material": "amorphous SiO₂/largely crystalline HfO₂ with an oxide layer of 75% Zr and 25% Ce", "family": "dipole layers between amorphous silica and largely crystalline hafnia", "design": {"dopant": "Ce", "codopant": "Zr", "share": 75}, "added_cations_1e14_per_cm2": {"Ce": 1.81, "Zr": 5.44}, "method": "Learned potentials made this structure. NEP89 quenched the two films, and PET-MAD relaxed them, and then, with every mass set to 25 u, melted the middle of the stack at 5000 K, held it at 3200 K for 4.5 ps, cooled it to 1400 K in 9 ps and then to 100 K, and relaxed it. r²SCAN at 500 eV (PAW, Γ point, dipole correction) then relaxed it for up to 12 steps, towards 0.12 eV/Å. Atoms tagged 0 stayed where the potentials put them, and those tagged 2 moved as one body. The undoped stacks' and crystalline oxides' values were calculated beforehand in the DFT code, with the same PAW files. A threshold shift is the vacuum step of a blank, which is the same stack with a layer of HfO₂, less this stack's.", "check_against_measurements": "This method missed its check: for six elements, differences between mean shifts were 0.32 V off, where 0.25 was allowed and predicting no change gives 0.44. That supports a large change's direction, and not its size. The other quantities are unchecked. No measured shift was compared for Ce. No measured shift was compared for Zr.", "limits": "There is no silicon channel, gate metal or fixed charge, and the layer was put at the interface by hand. The potentials have no explicit long-range electrostatics. PET-MAD's energies favour large dipoles more than r²SCAN's do, so it probably exaggerates differences between layers. The slab's free faces can set its gap. The melt's height is fixed by an assumed volume for each oxide, which the added thickness mostly repeats.", "note": "This is one small glass. Its step scatters from glass to glass by 0.6 to 1.2 V, depending on the layer, so only the mean of many is a prediction. A state's shares are as the DFT code divides it among the atoms, and another division would give other shares.", "zero_of_the_shifts": "The blank only adds HfO₂ to HfO₂, which should shift nothing, yet its vacuum step lies 0.26 ± 0.05 V from that of the stack with no layer, for an unknown cause. So the zero of these shifts is unsure by about that much, and those from the blank were mostly more negative than the measured ones.", "threshold_shift_of_all_cells_V": {"mean": -0.289, "standard_error": 0.06, "cells": 124, "mean_from_the_stack_with_no_layer": -0.02}, "r2SCAN": {"vacuum_step_hafnia_less_silica_eV": -1.051, "slab_gap_eV": 1.519, "highest_filled_state_shares": {"Si": 0.0, "O": 0.94, "Hf": 0.02, "Zr": 0.03, "Ce": 0.01}, "lowest_empty_state_shares": {"Si": 0.0, "O": 0.04, "Hf": 0.0, "Zr": 0.0, "Ce": 0.96}, "threshold_shift_V": -0.728, "largest_force_left_eV_per_angstrom": 0.085, "dopants": {"Ce": {"effective_coordination_number": 4.27, "oxygen_bond_angstrom": 2.173, "share_of_its_oxygens_on_Si": 0.33, "share_of_its_oxygens_on_Hf": 0.56}, "Zr": {"effective_coordination_number": 6.11, "oxygen_bond_angstrom": 2.128, "share_of_its_oxygens_on_Si": 0.16, "share_of_its_oxygens_on_Hf": 0.77}}, "Si_O_Si_bridges": 44, "oxygens_on_one_Si": 8, "O_O_bonds": 0}, "structure_from_the_learned_potentials": {"cell_angstrom": [10.5, 10.5, 29.0], "elements": "Si O O Si O O O O O O O O O O Si O O O O Si O Si O Si O O O Si O O Si O Si Si O O O O O Si O O Si Si Si Si Si O O O O O O Si Si O O O Si Si Si Si O O O O O O Si Si O O O O O Hf O O Hf Hf O O O Hf Hf O Hf O Hf O O Hf O O O O O O O O O O Hf Hf O Hf O Hf Hf Hf O O Hf O O O O O O O O Hf O O O O O O Hf O O Hf O Hf Hf O Hf O Hf Hf Hf O O O O O O O Zr Zr O O O O O O Zr Ce O Ce O O Zr O O Zr Zr O", "tags": "011000001100101101111111010100100110011011101011111001101100001100000110122221121212221222111222221221211121111121112211121121211222111122212122111111111111111111111111", "positions_angstrom": [[5.218, 5.362, 7.846], [1.897, 6.018, 10.258], [7.956, 4.939, 9.441], [4.324, 3.213, 5.957], [1.137, 1.319, 5.773], [6.629, 0.207, 5.975], [0.399, 10.289, 7.927], [4.559, 6.758, 7.287], [0.02, 4.21, 9.387], [1.872, 9.428, 14.564], [2.836, 3.386, 5.315], [2.194, 7.564, 6.503], [0.876, 8.57, 9.944], [7.838, 1.337, 8.093], [0.933, 2.923, 9.101], [9.862, 6.603, 9.845], [4.456, 1.588, 6.086], [8.79, 9.082, 9.045], [6.188, 3.982, 11.237], [7.58, 9.248, 10.073], [8.342, 2.75, 10.659], [4.62, 9.696, 9.278], [4.15, 10.5, 10.581], [3.949, 0.108, 12.228], [0.028, 6.51, 5.355], [7.209, 0.679, 14.626], [10.154, 7.907, 7.508], [0.722, 7.083, 10.598], [5.563, 3.87, 5.081], [4.366, 4.037, 7.38], [1.046, 6.14, 13.339], [4.326, 9.26, 6.134], [7.028, 4.199, 5.783], [9.45, 5.313, 8.974], [0.007, 5.976, 14.548], [3.38, 8.829, 8.499], [7.637, 2.713, 5.991], [5.184, 5.55, 9.433], [1.265, 1.276, 14.786], [1.472, 2.885, 6.052], [3.774, 4.833, 11.56], [5.116, 6.82, 14.794], [5.213, 5.258, 11.026], [0.607, 7.782, 6.185], [2.236, 4.642, 11.119], [0.201, 0.11, 6.306], [7.456, 6.853, 12.21], [2.359, 0.429, 12.407], [9.212, 9.665, 15.198], [6.054, 8.921, 9.645], [5.908, 6.519, 11.799], [1.792, 2.91, 7.643], [9.182, 0.542, 5.994], [7.734, 4.229, 10.887], [8.619, 1.542, 9.578], [9.522, 5.233, 7.404], [8.249, 5.415, 11.935], [2.046, 3.234, 10.283], [10.381, 8.952, 8.74], [7.81, 1.194, 6.491], [5.103, 0.162, 6.527], [3.623, 8.076, 7.074], [10.256, 1.749, 9.317], [7.962, 0.308, 10.542], [5.194, 0.178, 8.135], [0.514, 9.245, 5.47], [6.644, 5.122, 7.078], [0.252, 3.848, 5.578], [9.777, 5.136, 5.817], [1.301, 0.144, 13.607], [1.339, 4.763, 12.471], [8.309, 4.967, 5.095], [0.213, 9.71, 20.149], [5.388, 8.314, 22.094], [5.389, 5.596, 21.91], [1.891, 6.85, 23.492], [1.89, 5.596, 21.91], [7.056, 6.846, 20.064], [8.82, 5.716, 19.804], [5.386, 1.594, 23.483], [3.649, 2.038, 16.228], [3.636, 0.302, 23.848], [3.541, 9.749, 20.243], [7.137, 9.432, 22.38], [0.138, 4.187, 22.397], [1.885, 3.07, 22.101], [1.916, 5.657, 19.881], [7.135, 2.742, 23.917], [8.885, 1.595, 23.486], [8.888, 3.073, 22.105], [8.893, 9.7, 18.279], [2.386, 0.396, 16.189], [7.154, 9.622, 20.238], [7.137, 7.996, 23.914], [1.881, 0.346, 21.896], [8.892, 5.601, 21.916], [8.885, 0.348, 21.897], [1.89, 8.317, 22.093], [7.071, 1.606, 19.763], [0.136, 2.741, 23.919], [5.386, 0.344, 21.896], [5.431, 6.878, 18.034], [3.638, 4.184, 22.39], [1.891, 0.59, 19.608], [8.742, 4.274, 18.325], [5.37, 5.604, 19.761], [3.639, 7.998, 23.912], [3.495, 3.202, 17.848], [7.192, 2.997, 18.349], [7.979, 0.15, 16.512], [3.684, 6.911, 19.952], [3.742, 4.442, 20.306], [5.389, 6.848, 23.492], [0.186, 7.723, 16.551], [1.949, 3.992, 18.774], [8.936, 1.732, 17.85], [7.135, 0.3, 23.853], [3.641, 5.553, 23.865], [5.542, 3.629, 15.098], [0.154, 1.718, 19.881], [3.842, 1.656, 19.279], [3.639, 9.433, 22.376], [7.07, 4.321, 20.216], [0.026, 4.427, 20.205], [7.139, 5.553, 23.87], [0.059, 6.911, 20.062], [8.889, 8.319, 22.102], [3.369, 4.96, 16.673], [8.983, 0.575, 19.758], [5.388, 3.069, 22.098], [0.146, 5.554, 23.873], [1.885, 1.594, 23.484], [10.369, 10.453, 12.85], [5.323, 0.387, 19.825], [7.033, 8.281, 18.608], [8.786, 7.129, 18.23], [0.14, 9.435, 22.378], [0.133, 0.3, 23.853], [8.891, 6.852, 23.498], [5.359, 5.374, 16.059], [7.138, 4.187, 22.395], [1.799, 6.932, 18.3], [3.636, 2.742, 23.914], [0.143, 7.998, 23.912], [7.864, 7.51, 13.627], [6.472, 1.566, 16.971], [0.562, 7.229, 12.197], [1.65, 1.724, 17.766], [5.32, 1.652, 14.988], [0.088, 3.277, 18.274], [2.364, 6.639, 14.168], [7.378, 5.626, 16.198], [4.198, 10.22, 15.498], [1.969, 9.694, 18.054], [7.196, 8.807, 16.615], [7.877, 8.24, 11.331], [1.618, 6.198, 16.224], [8.438, 9.907, 13.317], [5.434, 4.087, 18.102], [8.726, 7.056, 15.748], [4.791, 1.232, 13.047], [0.463, 4.698, 16.887], [0.102, 8.232, 18.553], [5.312, 9.505, 18.398], [3.182, 7.8, 16.479], [3.662, 8.191, 18.384], [3.799, 8.294, 14.559], [4.319, 9.143, 12.806]]}, "structure_after_r2SCAN": {"cell_angstrom": [10.5, 10.5, 29.0], "elements": "Si O O Si O O O O O O O O O O Si O O O O Si O Si O Si O O O Si O O Si O Si Si O O O O O Si O O Si Si Si Si Si O O O O O O Si Si O O O Si Si Si Si O O O O O O Si Si O O O O O Hf O O Hf Hf O O O Hf Hf O Hf O Hf O O Hf O O O O O O O O O O Hf Hf O Hf O Hf Hf Hf O O Hf O O O O O O O O Hf O O O O O O Hf O O Hf O Hf Hf O Hf O Hf Hf Hf O O O O O O O Zr Zr O O O O O O Zr Ce O Ce O O Zr O O Zr Zr O", "tags": "011000001100101101111111010100100110011011101011111001101100001100000110122221121212221222111222221221211121111121112211121121211222111122212122111111111111111111111111", "positions_angstrom": [[5.218, 5.362, 7.846], [1.833, 5.934, 10.221], [7.901, 4.801, 9.389], [4.324, 3.213, 5.957], [1.137, 1.319, 5.773], [6.629, 0.207, 5.975], [0.399, 10.289, 7.927], [4.559, 6.758, 7.287], [-0.023, 4.12, 9.37], [1.604, 8.979, 14.435], [2.836, 3.386, 5.315], [2.194, 7.564, 6.503], [0.827, 8.482, 9.957], [7.838, 1.337, 8.093], [0.9, 2.841, 9.079], [9.778, 6.513, 9.827], [4.456, 1.588, 6.086], [8.797, 9.049, 9.056], [6.097, 3.876, 11.163], [7.562, 9.175, 10.049], [8.302, 2.658, 10.68], [4.636, 9.645, 9.25], [4.15, 10.316, 10.606], [3.775, -0.286, 12.208], [0.028, 6.51, 5.355], [6.884, 0.162, 14.644], [10.154, 7.907, 7.508], [0.641, 6.98, 10.578], [5.563, 3.87, 5.081], [4.366, 4.037, 7.38], [0.795, 5.812, 13.243], [4.326, 9.26, 6.134], [7.028, 4.199, 5.783], [9.398, 5.214, 8.966], [-0.286, 5.504, 14.381], [3.38, 8.829, 8.499], [7.637, 2.713, 5.991], [5.132, 5.521, 9.427], [1.108, 0.866, 14.684], [1.472, 2.885, 6.052], [3.683, 4.751, 11.543], [4.835, 6.323, 14.716], [5.124, 5.16, 11.0], [0.607, 7.782, 6.185], [2.164, 4.529, 11.042], [0.201, 0.11, 6.306], [7.366, 6.731, 12.15], [2.181, 0.038, 12.308], [9.098, 9.515, 15.238], [6.063, 8.842, 9.553], [5.821, 6.411, 11.776], [1.792, 2.91, 7.643], [9.182, 0.542, 5.994], [7.651, 4.117, 10.842], [8.587, 1.471, 9.588], [9.522, 5.233, 7.404], [8.163, 5.303, 11.882], [2.047, 3.124, 10.212], [10.381, 8.952, 8.74], [7.81, 1.194, 6.491], [5.103, 0.162, 6.527], [3.623, 8.076, 7.074], [10.228, 1.672, 9.34], [7.891, 0.234, 10.52], [5.194, 0.178, 8.135], [0.514, 9.245, 5.47], [6.644, 5.122, 7.078], [0.252, 3.848, 5.578], [9.777, 5.136, 5.817], [1.122, -0.254, 13.501], [1.155, 4.516, 12.306], [8.309, 4.967, 5.095], [-0.143, 9.042, 20.06], [5.014, 7.591, 21.981], [5.016, 4.872, 21.797], [1.518, 6.126, 23.379], [1.517, 4.873, 21.797], [6.7, 6.174, 19.945], [8.472, 5.067, 19.704], [5.012, 0.871, 23.37], [3.36, 1.492, 16.276], [3.263, -0.422, 23.735], [3.196, 9.049, 20.117], [6.764, 8.708, 22.267], [-0.235, 3.464, 22.284], [1.512, 2.346, 21.988], [1.535, 5.058, 19.783], [6.761, 2.018, 23.804], [8.511, 0.871, 23.373], [8.514, 2.349, 21.992], [8.542, 9.081, 18.227], [2.079, -0.115, 16.125], [6.757, 8.92, 20.127], [6.764, 7.272, 23.801], [1.508, -0.378, 21.784], [8.518, 4.877, 21.803], [8.511, -0.376, 21.784], [1.516, 7.593, 21.98], [6.724, 0.932, 19.703], [-0.238, 2.017, 23.806], [5.013, -0.38, 21.783], [5.074, 6.257, 17.933], [3.264, 3.461, 22.277], [1.54, -0.049, 19.522], [8.376, 3.662, 18.209], [5.009, 4.958, 19.665], [3.266, 7.274, 23.8], [3.17, 2.645, 17.893], [6.844, 2.38, 18.324], [7.669, -0.41, 16.514], [3.325, 6.231, 19.852], [3.395, 3.725, 20.146], [5.015, 6.124, 23.38], [-0.157, 7.16, 16.449], [1.55, 3.434, 18.653], [8.585, 1.126, 17.796], [6.761, -0.424, 23.74], [3.268, 4.829, 23.752], [5.218, 3.124, 15.069], [-0.191, 1.07, 19.794], [3.466, 0.986, 19.222], [3.265, 8.709, 22.263], [6.716, 3.638, 20.124], [-0.358, 3.752, 20.097], [6.765, 4.83, 23.757], [-0.286, 6.253, 19.969], [8.515, 7.595, 21.989], [3.026, 4.405, 16.637], [8.651, -0.054, 19.703], [5.015, 2.345, 21.985], [-0.228, 4.83, 23.76], [1.511, 0.871, 23.372], [10.184, 10.122, 12.738], [4.984, -0.284, 19.717], [6.678, 7.619, 18.481], [8.456, 6.497, 18.145], [-0.234, 8.711, 22.265], [-0.24, -0.424, 23.74], [8.517, 6.128, 23.385], [4.992, 4.869, 15.995], [6.764, 3.463, 22.282], [1.452, 6.356, 18.211], [3.262, 2.018, 23.801], [-0.231, 7.274, 23.799], [7.73, 7.317, 13.601], [6.108, 0.966, 16.971], [0.419, 7.018, 12.181], [1.28, 1.134, 17.693], [5.017, 1.157, 15.037], [-0.267, 2.676, 18.154], [2.094, 6.194, 14.142], [7.02, 5.052, 16.135], [3.896, 9.695, 15.457], [1.618, 9.102, 17.958], [6.991, 8.178, 16.486], [7.794, 8.132, 11.301], [1.313, 5.63, 16.141], [8.285, 9.65, 13.364], [5.11, 3.495, 18.033], [8.425, 6.4, 15.674], [4.592, 0.79, 13.088], [0.081, 4.167, 16.774], [-0.262, 7.616, 18.464], [4.978, 8.875, 18.249], [2.866, 7.257, 16.395], [3.301, 7.585, 18.311], [3.532, 7.823, 14.492], [4.045, 8.705, 12.732]]}, "run_times": ["melt and quench of 2 cells with the learned potential PET-MAD, 64 runs (168 atoms): 2,177 to 7,781 s each on 4 vCPUs (AMD EPYC, Intel Xeon).", "r²SCAN relaxation, 128 runs (168 atoms): 385 to 3,536 s each on 16 vCPUs (AMD EPYC, Intel Xeon).", "HSE06 single point, 4 runs (168 atoms): 550 to 2,776 s each on 16 vCPUs (AMD EPYC, Intel Xeon)."]}